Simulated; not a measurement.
{"formula": "K3ErOs2O9", "space_group": "P-3m1", "property": "magnetic ground state among collinear orders", "method": {"name": "r²SCAN", "program": "our DFT code", "known_error": "On oxides and halides that come out as metals without a U in our tests, it told rightly whether a magnet has a net moment or is an antiferromagnet in 25 of 44, and gave moments to 32 of 38 that have no magnetic order. Its competing phases and elements may have used any of our builds. Put on one zero, their energies agreed within 0.13 meV per atom in nine of ten, but about one magnetic run in fifty ended in another state."}, "notes": ["The moments are spins alone, and a site's is that within a sphere whose radius is about 0.4 of its atom's shortest bond.", "The values with spin–orbit coupling rest on a further run, with no atom moved and the spins started along c. All the others leave it out. That run, and the one without it on the same k-points, are VASP's in r²SCAN, since our DFT code can't add it with our PAW files that hold 4f electrons in the core. VASP's hold them there too.", "Er is calculated as trivalent, with its 4f electrons held in the core, so their moment and levels are left out. Its PAW file is pslibrary's, regenerated with an added f projector that was set by agreement with VASP.", "Without a U, r²SCAN can turn an insulating oxide or halide with moments into a metal.", "The ground state's values with spin–orbit coupling are our DFT code's without it, plus the changes that VASP finds in r²SCAN, since our DFT code can't add it with our PAW files that hold 4f electrons in the core.", "r²SCAN can give a metal moments that are too large, or that the real one lacks, and can choose the wrong order."], "caution": "Some of these results are doubtful; see the notes after them.", "values": {"magnetic_order_without_4f_moments": "antiferromagnetic", "kind_of_order_is_decided_in_this_method": false, "net_moment_without_4f_moments_μB_per_formula_unit": 0.0, "site_moments_without_4f_moments_μB": {"Os": [0.26, -0.26]}, "with_spin_orbit": {"sizes_of_spin_moments_without_4f_moments_μB": {"Os": 0.31}}, "without_it_on_the_same_k_points": {"sizes_of_spin_moments_without_4f_moments_μB": {"Os": 0.34}}, "list_of_orders": [{"order": "the ground state's order (spins opposed in all of the Os–Os pairs at 3.91 Å and none at 5.83 Å)", "energy_meV_per_magnetic_atom": -7.4}, {"order": "spins opposed in 2/3 of the Os–Os pairs at 3.91 Å and 2/3 at 5.83 Å", "energy_meV_per_magnetic_atom": -2.5}, {"order": "parallel spins (0.1 μB on Os)", "energy_meV_per_magnetic_atom": -1.6}, {"order": "no moments", "energy_meV_per_magnetic_atom": 0}]}, "structure": {"cell": {"a": 5.651, "c": 6.996}, "sites": [["K", "1a", 0, 0, 0], ["K", "2d", "1/3", "2/3", 0.3364], ["Er", "1b", 0, 0, 0.5], ["Os", "2d", "1/3", "2/3", 0.8453], ["O", "3e", 0.5, 0, 0], ["O", "6i", 0.1781, 0.8219, 0.6897]], "relaxed_in": "r²SCAN", "starting_structure": "a calculated one from the Alexandria database"}, "ground_state": {"method": "r²SCAN", "program": "our DFT code", "energy_above_hull_meV_per_atom": 0}, "notes_on_the_results": {"notes": ["By their coarse meshes of k-points, the list's energies can be several meV off.", "The magnetic order is undecided, since the lowest states are too close to rank with confidence. The values are for one of them. Spins are opposed in all of the Os–Os pairs at 3.92 Å and in none at 5.65 Å. The spins form (001) layers 2.2 to 4.8 Å apart, two up and two down. The pairs that O bridges at over 140° are Os–O–Os at 3.92 Å (180°), all opposed.", "This is the lowest state found from nine collinear starts. The list's distances and energies, per Os, are from rougher runs with fewer k-points, on the structure relaxed from parallel spins. With the two compared states relaxed and with the full k-points, this state lies 1.8 meV per Os below the state without moments."]}}